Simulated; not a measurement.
{"formula": "Nb2MoSe6", "space_group": "C2/m", "property": "plasma frequency and Fermi velocity", "method": {"name": "r²SCAN+rVV10", "program": "The DFT code and BoltzTraP2 26.3.1", "known_error": "In our tests on 28 metals, its plasma frequencies missed the measured ones by 13% in the median and were mostly too high, most of all in the magnets Fe and FeSn, at 1.7 and 2.6 times the measured."}, "notes": ["BoltzTraP2 interpolated the bands from 13371 irreducible k-points. The sums over the Fermi surface are at 300 K, without spin–orbit coupling. The plasma frequency is Drude's, unscreened. All electrons are taken to have one mean free path λ, which isn't calculated. Correlations that make electrons heavier are left out."], "structure": {"cell": {"a": 16.425, "b": 3.445, "c": 7.511, "beta": 111.13}, "sites": [["Nb", "4i", 0.353, 0, 0.7083], ["Mo", "2a", 0, 0, 0], ["Se", "4i", 0.1679, 0, 0.0633], ["Se", "4i", 0.1728, 0, 0.5691], ["Se", "4i", 0.4901, 0, 0.2492]], "relaxed_in": "r²SCAN+rVV10", "starting_structure": "a calculated one from the Alexandria database"}, "values": {"plasma_frequency_eV": 1.69, "rms_fermi_velocity_1e5_m_per_s": 2.89, "resistivity_times_mean_free_path_1e-16_ohm_m2": 54.7, "lowest_plasma_frequency_eV": 0.98, "highest_plasma_frequency_eV": 2.46, "resistivity_times_mean_free_path_along_best_axis_1e-16_ohm_m2": 28.9, "resistivity_times_mean_free_path_along_worst_axis_1e-16_ohm_m2": 121}, "ground_state": {"method": "r²SCAN+rVV10", "program": "dft", "energy_above_hull_meV_per_atom": 76, "magnetic_order": "none"}, "notes_on_the_results": {"notes": ["The plasma frequency is 2.46 eV along b, 1.23 at 7° from the normal to the ab plane and 0.98 at 7° from a, with a root mean square of 1.69. On their own k-mesh, these sums have 0.29 states per eV and atom at the Fermi level.", "The resistivity times λ is 28.9 × 10⁻¹⁶ Ω m² along b, 83.5 at 4° from the normal to the ab plane and 121 at 4° from a, with a harmonic mean of 54.7."]}, "run_times": {"this_property": ["r²SCAN+rVV10 single point with band energies, 22 runs (9 atoms, 240 k-points): from 12 s (bands at 112 k-points) to 47 s (bands at 1,671 k-points) on 16 vCPUs (AMD EPYC), summing to 10 min.", "BoltzTraP2, band interpolation and Boltzmann transport, 4 runs (9 atoms, 5 bands): from 2 s (112 irreducible k-points) to 15 s (2,269 irreducible k-points) on 4 vCPUs (AMD EPYC), summing to 24 s.", "BoltzTraP2, band interpolation and Boltzmann transport, 2 runs (9 atoms, 5 bands): 84 s (6,202 irreducible k-points) and 9.6 min (13,371 irreducible k-points) on 32 vCPUs.", "Together these used 8.7 vCPU-hours."]}}